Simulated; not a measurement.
{"formula": "Ba2Sr2Zn", "space_group": "I4/mmm", "property": "magnetic ground state among collinear orders", "method": {"name": "r²SCAN", "program": "dft", "known_error": "On metals with no moment on V to Ni or in an f shell in our tests, it told rightly whether a magnet has a net moment or is an antiferromagnet in 4 of 7, gave moments to 7 of 18 that have no magnetic order, and made weak magnets' moments several times too large. Its competing phases and elements may have used any of our builds. Put on one zero, their energies agreed within 0.13 meV per atom in nine of ten, but about one magnetic run in fifty ended in another state."}, "notes": ["The moments are spins alone, and a site's is that within a sphere whose radius is about 0.4 of its atom's shortest bond.", "r²SCAN can give a metal moments that are too large, or that the real one lacks, and can choose the wrong order."], "caution": "Some of these results are doubtful; see the notes after them.", "values": {"magnetic_order": "ferromagnetic", "kind_of_order_is_decided_in_this_method": false, "net_moment_μB_per_formula_unit": 0.55, "magnetisation_T": 0.026, "site_moments_μB": {"Ba": 0.04, "Zn": 0.14}, "spin_polarisation_at_fermi_level_percent": -28, "list_of_orders": [{"order": "parallel spins", "energy_meV_per_magnetic_atom": 0}, {"order": "no moments", "energy_meV_per_magnetic_atom": 49}]}, "structure": {"cell": {"a": 4.188, "c": 28.053}, "sites": [["Ba", "4e", 0, 0, 0.4324], ["Sr", "4e", 0, 0, 0.1932], ["Zn", "2a", 0, 0, 0]], "relaxed_in": "r²SCAN", "starting_structure": "a calculated one from the Alexandria database"}, "ground_state": {"method": "r²SCAN", "program": "dft", "energy_above_hull_meV_per_atom": 7}, "notes_on_the_results": {"notes": ["By their coarse meshes of k-points, the list's energies can be several meV off.", "The polarisation is averaged over about 0.1 eV, and is negative since it favours the minority spin.", "The magnetic order is undecided, since no order with opposed spins was tried. The values are for parallel spins.", "This is the lowest state found from two collinear starts. The list's distances and energies, per Zn, are from rougher runs with fewer k-points, on the structure relaxed from parallel spins. With the two compared states relaxed and with the full k-points, the best other state lies 47 meV per Zn higher. Most of the moment lies outside the spheres of the atoms that count as magnetic, so these energies aren't couplings between those atoms' spins."]}}